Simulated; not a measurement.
{"material": "A free film of polar orthorhombic (Pca2₁) Hf0.5Zr0.5O2 with (001) faces, 8 layers of cations thick, in a 1×2 cell, at its crystal's own lattice, with 1 × (O²⁻ added on the polarisation's positive face and O²⁻ taken off on its negative one) in the cell", "series": ["A free film of polar orthorhombic (Pca2₁) Hf0.5Zr0.5O2 with (001) faces, in a 1×2 cell, at its crystal's own lattice, with 1 × (O²⁻ added on the polarisation's positive face and O²⁻ taken off on its negative one) in the cell. What changes is the thickness.", "A free film of a compound in the phase polar orthorhombic (Pca2₁) with (001) faces, 8 layers of cations thick, in a 1×2 cell, at its crystal's own lattice, with 1 × (O²⁻ added on the polarisation's positive face and O²⁻ taken off on its negative one) in the cell. What changes is the compound."], "method": "Plane-wave PAW DFT in VASP 6.6.1, with static nuclei and a 600 eV cutoff, on a neutral periodic film of Zr16Hf16O64 with 14 Å of vacuum and a dipole correction. It was cut from the crystal's r²SCAN+rVV10 structure (indexed on a cell of 5.249, 5.038 and 5.061 Å at 90.0°, 90.0° and 90.0°), with a face of 5.038 × 10.498 Å at 90.0°. Hf and Zr fill alternate planes, which cross the film. Energies are on a 2×1 k-mesh that is shifted off Γ. Levels are on a 2×1 one with Γ, which can miss a band's edge, and so are HSE06's energies, as differences from r²SCAN+rVV10's. One-shot HSE06 is HSE06's energy and levels on r²SCAN+rVV10's orbitals, without self-consistency. There is no vibrational energy, substrate or electrode. The learned potential PET-MAD, with an electrostatic term of ours, relaxed 785 arrangements of a face on 1 cut of the crystal, with the inside held, and then 48 whole films. It also relaxed 27 starts made from the forms that like films take at another thickness or strain, in a smaller cell or in a like compound, or from its own with Hf and Zr exchanged. This film comes from such a start. With steps from PET-MAD, r²SCAN+rVV10 relaxed 7 structures, and this is the lowest that keeps the phase. The others ended +0.08, +0.09, +0.12, +0.12, +0.12 and +0.31 eV from it. No larger cell was searched, and no other phase unless this film or a like one fell into it. Its cations were cut only as they can be in the face's smallest cell. Every atom was free, with no symmetry. The other functionals' values are single points on that structure and on its crystal's. By our own marks, a film keeps its phase if at most a twentieth of its middle layers' bonds break, as few are new, and as vectors they lie within 0.35 Å of the crystal's on average. A bond that moves by over 1.2 Å counts as broken.", "known_errors": ["We have no measured energy for this sort of ending.", "The crystals' ionisation energies in HSE06, one-shot or self-consistent, against 9 from photoemission on oxides and GaN: 7% off on average (our mark is 10%), and 3 are too large in size; the changes between them are 71% off (mark 50%), and 24 of 27 go the right way. This missed our marks.", "A search with twice the effort, from another seed, found a lower form, by over 0.02 J/m², in 3 of 34 films with an ending or moved ions that keep their phase. The largest gain was 0.09 J/m², or 8% of their mean surface energy.", "The records give the forms so found, but a film with no such start may have missed as much.", "In PBEsol, Quantum ESPRESSO's energies for each area differ from VASP's by 1.1% on average, in 82 of our bare films.", "On average over the 306 of our bare Hf0.5Zr0.5O2 films that had both, one-shot HSE06 differs from self-consistent HSE06 by 0.2% in the energy for each area, +0.05 eV (+0.6%) in the ionisation energy and +0.13 eV (+2.4%) in the gap."], "doubts": ["Some of these results are doubtful; see the notes after them."], "thickness_at_the_crystal's_density_nm": 2.02, "r²SCAN+rVV10_phase": "Of the 140 bonds that its middle has as cut, it has broken 0, and it has made 0 new. As vectors they lie 0.10 Å from the crystal's. The coordination there is 6.8. So it keeps its phase.", "energies": {"about": "The film's energy over that of its crystal, for the area of its two faces, so it's their mean.", "surface_energy_J_per_m2": {"r²SCAN+rVV10": 2.214, "r²SCAN": 1.94, "PBEsol": 1.832, "LDA": 2.132, "one-shot HSE06": 1.789, "spread_as_percent_of_the_main_value": 19}, "the_compound's_usual_phase": "monoclinic (P2₁/c)", "the_film's_energy_over_that_phase's_crystal_meV_per_cation": {"r²SCAN+rVV10": 496.0, "r²SCAN": 455.7, "PBEsol": 433.7, "LDA": 483.8, "one-shot HSE06": 435.8}, "its_own_crystal's_part_of_that_meV_per_cation": {"r²SCAN+rVV10": 39.3, "r²SCAN": 55.3, "PBEsol": 55.8, "LDA": 43.9, "one-shot HSE06": 66.7}, "energy_of_the_change_from_the_bare_film_eV": {"for": "each pair of charges", "r²SCAN+rVV10": 2.793, "r²SCAN": 3.153, "PBEsol": 2.897, "LDA": 2.716, "one-shot HSE06": 3.402, "methods_agree_on_the_sign": "yes"}}, "r²SCAN+rVV10_stress": {"about": "The film's stress beyond its crystal's, as the mean of its two faces. It's positive where a face would shrink, and x is along the cell's first axis.", "surface_stress_N_per_m": {"xx": 0.25, "yy": 1.9, "xy": -0.45}}, "r²SCAN+rVV10_polarisation": {"the_crystal's_bound_charge_by_formal_charges": "1.83 e on each face of the cell (55 μC/cm²), positive on the bottom", "opposite_charge_of_the_moved_ions_e": 2, "cations'_mean_shift_against_the_anions_along_x_y_and_the_normal_A": {"in_the_crystal": [0.0, 0.0, -0.289], "in_the_film's_middle": [-0.004, -0.003, -0.317]}, "about_that_shift": "The film's is the crystal's, plus the mean change in each middle cation's offset from the centre of the 8 anions that are its nearest in the unstrained crystal.", "that_shift_in_the_middle_along_the_crystal's_as_percent_of_it": 110}, "levels_eV": {"the_top's_vacuum_over_the_bottom's": {"r²SCAN+rVV10": 0.49, "r²SCAN": 0.49, "PBEsol": 0.47, "LDA": 0.48}, "about_the_edges": "Against the vacuum beside each face. The film's own edges are its last filled and first empty levels, wherever in the film they lie. The crystal's edges are those of the bulk, placed by the mean potential at the middle layers' cations, so they leave out surface states and confinement.", "the_film's_own_edges": {"r²SCAN+rVV10": {"top": {"ionisation_energy": 7.93, "electron_affinity": 4.06}, "bottom": {"ionisation_energy": 7.45, "electron_affinity": 3.58}, "gap": 3.87}, "one-shot HSE06": {"top": {"ionisation_energy": 8.67, "electron_affinity": 3.6}, "bottom": {"ionisation_energy": 8.2, "electron_affinity": 3.13}, "gap": 5.07}}, "the_crystal's_edges": {"r²SCAN+rVV10": {"top": {"ionisation_energy": 7.99, "electron_affinity": 3.41}, "bottom": {"ionisation_energy": 7.52, "electron_affinity": 2.93}, "gap": 4.58}, "one-shot HSE06": {"top": {"ionisation_energy": 8.74, "electron_affinity": 2.92}, "bottom": {"ionisation_energy": 8.27, "electron_affinity": 2.44}, "gap": 5.83}}}, "r²SCAN+rVV10_structure": {"about": "Coordinations are Hoppe's effective ones, with their weighted bond lengths. An anion's charge is Bader's, with its hydrogens'. A face's anions are those down to 1.2 Å under its outer layer of cations.", "space_group_within_0.05_A": "P1", "its_cut_leaves_two_like_faces": false, "the_crystal": {"coordination": 6.8, "bond_A": 2.139, "bader_charge_e": 2.67, "anions": ["8 O on 3 cations at 2.11 Å, -1.33 e", "8 O on 4 cations at 2.18 Å, -1.34 e"]}, "layers_of_cations_from_the_top": {"coordination": [4.8, 6.3, 6.7, 6.8, 6.8, 6.9, 6.6, 4.8], "bond_A": [2.046, 2.134, 2.137, 2.14, 2.141, 2.148, 2.134, 2.039], "bader_charge_e": [2.57, 2.65, 2.67, 2.67, 2.67, 2.67, 2.66, 2.58]}, "spacings_between_them_A": [2.715, 2.544, 2.529, 2.527, 2.505, 2.498, 2.563], "their_changes_from_the_crystal's_percent": [7.3, 0.6, 0.0, -0.2, -1.0, -1.3, 1.3], "each_face's_anions_and_any_foreign_ones_inside": {"top": ["4 O on 2 cations at 1.97 Å, -1.23 e", "3 O on 3 cations at 2.15 Å, -1.35 e"], "bottom": ["5 O on 2 cations at 1.98 Å, -1.27 e", "2 O on 4 cations at 2.24 Å, -1.38 e"]}, "cell_A": [[5.038, 0.0, 0.0], [-0.003, 10.498, 0.0], [0.0, 0.0, 34.3]], "fractional_positions": {"O": "0.3793 0.1729 0.7959; 0.9374 0.4052 0.7934; 0.4750 0.6158 0.7908; 0.3076 0.9023 0.7867; 0.8515 0.1559 0.7429; 0.9403 0.6717 0.7397; 0.4492 0.3752 0.7329; 0.5310 0.8723 0.7196; 0.3519 0.1154 0.7196; 0.9501 0.3980 0.7175; 0.4723 0.6132 0.7147; 0.0929 0.8184 0.6663; 0.9439 0.0676 0.6632; 0.9590 0.5724 0.6596; 0.0798 0.3082 0.6564; 0.5577 0.3825 0.6502; 0.4885 0.1308 0.6452; 0.5713 0.8789 0.6440; 0.4856 0.6312 0.6434; 0.1038 0.9338 0.5906; 0.9478 0.6813 0.5881; 0.0968 0.4342 0.5873; 0.9563 0.1788 0.5869; 0.5717 0.3660 0.5726; 0.4876 0.1131 0.5712; 0.5664 0.8656 0.5710; 0.4855 0.6134 0.5706; 0.1077 0.8108 0.5165; 0.1070 0.3112 0.5156; 0.9524 0.0596 0.5147; 0.9579 0.5633 0.5136; 0.5704 0.3802 0.4978; 0.4837 0.1276 0.4976; 0.5688 0.8804 0.4970; 0.4887 0.6275 0.4969; 0.1000 0.9310 0.4435; 0.9425 0.1850 0.4433; 0.1081 0.4384 0.4433; 0.9519 0.6812 0.4395; 0.4762 0.1155 0.4244; 0.5739 0.3681 0.4234; 0.5617 0.8645 0.4230; 0.4875 0.6162 0.4227; 0.9126 0.0442 0.3762; 0.1130 0.3122 0.3756; 0.1032 0.8082 0.3678; 0.9401 0.5565 0.3656; 0.4416 0.1209 0.3521; 0.5446 0.3833 0.3499; 0.5588 0.8783 0.3482; 0.4730 0.6298 0.3466; 0.8945 0.1971 0.3200; 0.0710 0.9427 0.2972; 0.9377 0.6872 0.2964; 0.0649 0.4259 0.2924; 0.4612 0.1288 0.2787; 0.5391 0.3713 0.2766; 0.5374 0.8793 0.2708; 0.4661 0.6251 0.2690; 0.9968 0.1635 0.2381; 0.9352 0.5729 0.2235; 0.0516 0.8525 0.2193; 0.4884 0.0772 0.2045; 0.4222 0.3718 0.2041", "Hf": "0.5352 0.0409 0.7644; 0.7168 0.5098 0.7579; 0.2631 0.4727 0.6830; 0.2981 0.9849 0.6764; 0.7544 0.5136 0.6088; 0.7598 0.0160 0.6078; 0.2966 0.9813 0.5341; 0.2931 0.4804 0.5340; 0.7563 0.5128 0.4604; 0.7544 0.0153 0.4599; 0.2795 0.9785 0.3891; 0.2839 0.4847 0.3886; 0.7284 0.0231 0.3155; 0.7271 0.5100 0.3122; 0.2588 0.4823 0.2429; 0.2281 0.0070 0.2413", "Zr": "0.1428 0.2809 0.7637; 0.3015 0.7399 0.7579; 0.7656 0.2366 0.6860; 0.7422 0.7315 0.6818; 0.2912 0.7593 0.6071; 0.2914 0.2636 0.6067; 0.7588 0.7312 0.5338; 0.7619 0.2301 0.5336; 0.2921 0.7618 0.4608; 0.2938 0.2640 0.4598; 0.7555 0.7297 0.3855; 0.7576 0.2267 0.3855; 0.2669 0.2644 0.3174; 0.2927 0.7742 0.3122; 0.7995 0.7383 0.2438; 0.6280 0.2288 0.2303"}}, "notes_on_the_results": {"doubts": ["The bare film leaves this phase, so the energy of the change from it includes that, and is only rough. "]}, "run_times": ["a crystal's r²SCAN+rVV10 relaxation in VASP, with steps from PET-MAD, 2 runs (12 atoms): 219 to 255 s each on 16 vCPUs (AMD EPYC).", "a search of the faces with the learned potential PET-MAD, 5 runs (48 to 96 atoms): 318 to 536 s each on 16 vCPUs (AMD EPYC, Intel Xeon).", "a film's r²SCAN+rVV10 relaxation in VASP, with steps from PET-MAD, 8 runs (96 atoms): 649 to 2,243 s each on 32 vCPUs (AMD EPYC).", "relaxations with the learned potential PET-MAD, 5 runs (48 to 96 atoms): 76 to 157 s each on 8 vCPUs (AMD EPYC, Intel Xeon).", "a film's single points in VASP, in r²SCAN+rVV10, r²SCAN, PBEsol and the LDA, with Bader's charges by critic2 (96 atoms): 1,882 s on 32 vCPUs (Intel Xeon).", "a film's one-shot HSE06 single point in VASP, after one in r²SCAN+rVV10 (96 atoms): 1,366 s on 32 vCPUs (AMD EPYC).", "a crystal's single points in VASP, in r²SCAN+rVV10, r²SCAN, PBEsol and the LDA, with Bader's charges by critic2, 2 runs (12 to 24 atoms): 192 to 470 s each on 8 vCPUs (AMD EPYC).", "a crystal's one-shot HSE06 single point in VASP, after one in r²SCAN+rVV10 (24 atoms): 182 s on 16 vCPUs (AMD EPYC).", "a crystal's single points in VASP, in r²SCAN+rVV10, r²SCAN, PBEsol and the LDA, with Bader's charges by critic2, 2 runs (12 atoms): 215 to 322 s each on 16 vCPUs (AMD EPYC).", "a crystal's one-shot HSE06 single point in VASP, after one in r²SCAN+rVV10, 3 runs (12 atoms): 125 to 210 s each on 8 vCPUs (AMD EPYC).", "a film's r²SCAN+rVV10 relaxation in VASP, with steps from PET-MAD, 14 runs (48 atoms): 486 to 4,721 s each on 16 vCPUs (AMD EPYC, Intel Xeon).", "a film's single points in VASP, in r²SCAN+rVV10, r²SCAN, PBEsol and the LDA, with Bader's charges by critic2 (48 atoms): 1,543 s on 16 vCPUs (AMD EPYC).", "a film's one-shot HSE06 single point in VASP, after one in r²SCAN+rVV10 (48 atoms): 874 s on 16 vCPUs (Intel Xeon).", "a film's HSE06 single point in VASP, after one in r²SCAN+rVV10 (48 atoms): 4,825 s on 32 vCPUs (Intel Xeon).", "a crystal's HSE06 single point in VASP, after one in r²SCAN+rVV10 (12 atoms): 576 s on 16 vCPUs (Intel Xeon)."]}